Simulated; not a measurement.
{"formula": "Tl4PbTe3", "space_group": "I4/mcm", "property": "an insulator's quasiparticle gap, as photoemission measures it", "method": {"name": "G₀W₀, starting from the crystal as relaxed in r²SCAN+rVV10", "program": "dft", "settings": {"start": "HSE06"}, "as_run": ["G₀W₀ from HSE06, by the DFT code, on the structure that r²SCAN+rVV10 relaxed in the DFT code, with the screening's full dependence on frequency and without spin–orbit coupling or phonons."], "by_quantity": ["band gap, least direct gap: G₀W₀ from HSE06"], "in_general": "One step of many-body perturbation theory corrects a starting functional's band edges for screened exchange and correlation. Excitons, phonons and spin–orbit coupling, which usually lower absorption edges, are left out. Started from r²SCAN it averaged 0.1 eV above 24 simple solids' measured gaps, and started from HSE06 0.3, scattering by 0.2. From r²SCAN, shallow filled d levels left gaps too narrow, by 1.4 eV in CuCl and 0.5 in ZnO, probably partly because our basis is incomplete. The DFT code calculates the quasiparticle levels. Our own scripts extrapolate them in plane waves and k-points, interpolate the corrections onto the crystal's denser bands, and for heavy atoms may estimate spin–orbit coupling from its effect in r²SCAN."}, "notes": ["G₀W₀ from HSE06, by the DFT code, on the structure that r²SCAN+rVV10 relaxed in the DFT code, with the screening's full dependence on frequency and without spin–orbit coupling or phonons."], "caution": "Some of these results are doubtful; see the notes after them.", "structure": {"cell": {"a": 8.87, "c": 13.137}, "sites": [["Tl", "16l", 0.146, 0.646, 0.1605], ["Pb", "4c", 0, 0, 0], ["Te", "4a", 0, 0, 0.25], ["Te", "8h", 0.3356, 0.8356, 0]], "relaxed_in": "r²SCAN+rVV10", "starting_structure": "a measured one from the Crystallography Open Database"}, "values": {"band_gap_by_G₀W₀_from_HSE06_in_eV": 0.6, "least_direct_gap_by_G₀W₀_from_HSE06_in_eV": 0.6, "excess_of_the_least_direct_gap_over_the_band_gap_by_G₀W₀_from_HSE06_in_eV": 0}, "notes_on_the_results": {"notes": ["Band gap by G₀W₀: 0.60 eV, direct, at Γ.", "In HSE06, G₀W₀'s two edge states lie 0.37 eV apart. With bare exact exchange in place of HSE06's exchange and correlation they would lie 3.8 eV apart, so screening takes back 3.2 eV. The quasiparticles' weights Z are 0.78 at the top and 0.80 at the bottom.", "Convergence: 27 k-points, with the screening and the empty bands cut off at 100 eV, give an unconverged 0.43 eV. Extrapolating the mesh, from 16 and 27 points, changes that by +0.01 eV. Extrapolating the basis, by runs with harder PAW files and cutoffs of up to 260 eV on a coarser mesh, and by a remainder that is fitted to higher cutoffs in small cells, changes it by +0.16 eV. The numerical error is about ±0.06 eV, mostly from the basis.", "Spin–orbit coupling on Pb, Te and Tl can narrow the gap by tenths of an eV or more where their p or d states form a band edge, above all a degenerate one. It leaves r²SCAN with a least direct gap of 0.09 eV, too narrow to rule out an inversion of the bands, so its effect isn't estimated."], "on_the_method": {"caveats": ["Spin–orbit coupling on Pb, Te and Tl can narrow the gap by tenths of an eV or more where their p or d states form a band edge, above all a degenerate one. It leaves r²SCAN with a least direct gap of 0.09 eV, too narrow to rule out an inversion of the bands, so its effect isn't estimated.", "The numerical error is about ±0.06 eV, mostly from the basis."], "uncertainty_of_the_calculation": {"band gap": "0.06 eV"}}}, "run_times": {"this_calculation": ["G₀W₀@HSE06 quasiparticle energies with their ground state, 3 runs (16 atoms): from 44 s (1 k-point, 1,416 bands, 105 eV screening cutoff) to 87 s (16 k-points, 1,287 bands, 100 eV screening cutoff) on 16 vCPUs (AMD EPYC), summing to 3.0 min.", "G₀W₀@HSE06 quasiparticle energies with their ground state, 2 runs (16 atoms): 1.9 min (3×3×3 k-mesh, 1,287 bands, 100 eV screening cutoff) and 3.2 min (1 k-point, 5,073 bands, 260 eV screening cutoff) on 60 vCPUs.", "G₀W₀@HSE06 quasiparticle energies with their ground state (16 atoms, 1 k-point, 1,287 bands, 100 eV screening cutoff): 47 s on 4 vCPUs (Intel Xeon).", "r²SCAN+rVV10 single point with band energies (16 atoms, 75 k-points, bands at 7 k-points): 7 s on 16 vCPUs (AMD EPYC).", "r²SCAN single point, 2 runs (16 atoms): 7 s (16 k-points) and 11 s (75 k-points) on 4 vCPUs (AMD EPYC).", "r²SCAN single point with band energies (16 atoms, 75 k-points, bands at 34 k-points): 10 s on 16 vCPUs (AMD EPYC).", "r²SCAN single point with band energies, 3 runs (16 atoms): from 11 s (3×3×3 k-mesh, bands at 7 k-points) to 20 s (75 k-points, bands at 3 k-points) on 4 vCPUs, summing to 43 s.", "r²SCAN+SOC single point with band energies, 2 runs (16 atoms, 3×3×3 k-mesh): 16 s (bands at 7 k-points) and 24 s (with a search for the band edges over many further k-points) on 16 vCPUs (AMD EPYC).", "Together these used 6.3 vCPU-hours."]}}